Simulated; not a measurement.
{"formula": "MgNiPd14", "space_group": "Amm2", "property": "magnetic ground state among collinear orders", "method": {"name": "r²SCAN", "program": "dft", "known_error": "On metals of V to Ni other than oxides and halides in our tests, it told rightly whether a magnet has a net moment or is an antiferromagnet in 82 of 96, made strong magnets' net moments 14% too large on average, and gave moments to 13 of 22 that have no magnetic order. Its competing phases and elements may have used any of our builds. Put on one zero, their energies agreed within 0.13 meV per atom in nine of ten, but about one magnetic run in fifty ended in another state."}, "notes": ["The moments are spins alone, and a site's is that within a sphere whose radius is about 0.4 of its atom's shortest bond.", "A label such as Pd1 counts that element's sites, in the structure's order.", "Moments that are too large can reverse the polarisation's sign, as they do in iron.", "In our tests r²SCAN made most magnetic metals' net moments too large, a few by over half. A weak moment can be several times too large, and even a large one may not be real."], "caution": "Some of these results are doubtful; see the notes after them.", "values": {"magnetic_order": "ferromagnetic", "kind_of_order_is_decided_in_this_method": true, "net_moment_μB_per_formula_unit": 5.27, "magnetisation_T": 0.26, "site_moments_μB": {"Ni": 1.19, "Pd1": 0.34, "Pd2": 0.35, "Pd3": 0.3, "Pd4": 0.31, "Pd5": 0.25, "Pd6": 0.39, "Pd7": 0.3}, "spin_polarisation_at_fermi_level_percent": -69, "list_of_orders": [{"order": "parallel spins", "energy_meV_per_magnetic_atom": 0}, {"order": "spins opposed in none of the Ni–Ni pairs at 5.50 Å and half at 9.01 Å", "energy_meV_per_magnetic_atom": 41}, {"order": "spins opposed in all of the Ni–Ni pairs at 5.50 Å and all at 9.01 Å", "energy_meV_per_magnetic_atom": 66}, {"order": "spins opposed in half of the Ni–Ni pairs at 5.50 Å and all at 9.01 Å", "energy_meV_per_magnetic_atom": 76}]}, "structure": {"cell": {"a": 9.011, "b": 5.539, "c": 9.495}, "sites": [["Mg", "2a", 0, 0, 0], ["Ni", "2a", 0, 0, 0.5096], ["Pd", "2b", 0.5, 0, 0.1611], ["Pd", "2b", 0.5, 0, 0.6605], ["Pd", "4c", 0.2465, 0, 0.3301], ["Pd", "4c", 0.2497, 0, 0.8297], ["Pd", "4d", 0, 0.2505, 0.7532], ["Pd", "4e", 0.5, 0.2496, 0.4114], ["Pd", "8f", 0.2418, 0.2479, 0.5776]], "relaxed_in": "r²SCAN", "starting_structure": "a calculated one from the Alexandria database"}, "ground_state": {"method": "r²SCAN", "program": "dft", "energy_above_hull_meV_per_atom": 35}, "notes_on_the_results": {"notes": ["By their coarse meshes of k-points, the list's energies can be several meV off.", "The polarisation is averaged over about 0.1 eV, and is negative since it favours the minority spin.", "This is the lowest state found from nine collinear starts. The list's distances and energies, per Ni, are from rougher runs with fewer k-points, on the structure relaxed from parallel spins. With the full k-points, and relaxed only where that promised a gain, the best other state of short period (spins opposed in all of the pairs at 5.50 Å and all at 9.01 Å) lies 73 meV per Ni higher. Most of the moment lies outside the spheres of the atoms that count as magnetic, so these energies aren't couplings between those atoms' spins. An order that turns over less often, as with two layers up and two down, or unevenly, as with one spin in four, lies closer to parallel spins, at +41 meV per Ni in the rougher runs, but isn't counted as the best other state. The list leaves out further states, from +80 up."]}}